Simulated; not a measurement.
{"formula": "Zr2CoZn3", "space_group": "R-3m", "property": "magnetocrystalline anisotropy and orbital moments", "method": {"name": "r²SCAN with spin–orbit coupling, in the projected form, by second variation, summed by tetrahedra", "program": "dft", "known_error": "On 20 ferromagnetic metals in our tests, given their measured structures and orders, it had the measured easy direction for 16 and the anisotropy constant within a factor of two for 10, but another order can reverse its sign. r²SCAN has no unique form for spins that can tilt. On 60 random magnets with small cells, in the DFT code but with smearing, older PAW data and coarser k-meshes, the spin–orbit part in its multicollinear form, which we trust less, differed from the projected form's by a median of 21%, and had the other sign for 6. In the projected form, second variation came within 10% of self-consistent runs for 56 of the 58 of those that had both."}, "notes": ["The anisotropy is for 0 K, and includes the dipolar energy. We haven't tested the orbital moments against measurements.", "The remaining notes are on the crystal's structure and ground state.", "r²SCAN puts the magnetic metals Cr, Fe and Co too low in energy beside many of their compounds, so one that has been made can seem unstable, most of all where that element is among its competing phases.", "r²SCAN can give a metal moments that are too large, or that the real one lacks, and can choose the wrong order."], "values": {"anisotropy_constant_MJ_per_m3": 0.097, "anisotropy_energy_meV_per_magnetic_atom": 0.058, "easy_axis": "c", "direction_is_clear_of_the_k_point_error": true, "orbital_moments_μB": {"spins along c": {"Zr": -0.024, "Co": 0.083}, "spins along a": {"Zr": -0.022, "Co": 0.083}}}, "structure": {"cell": {"a": 5.111, "c": 12.718}, "sites": [["Zr", "6c", 0, 0, 0.3744], ["Co", "3a", 0, 0, 0], ["Zn", "9d", 0.5, 0, 0.5]], "relaxed_in": "r²SCAN", "starting_structure": "a calculated one from the Alexandria database"}, "ground_state": {"method": "r²SCAN", "program": "dft", "energy_above_hull_meV_per_atom": 48, "magnetic_order": "ferrimagnetic"}, "notes_on_the_results": {"notes": ["Spin–orbit coupling is added to the collinear state by second variation. In r²SCAN the spin moments within atomic spheres are Zr 0.56, Co −1.73 μB. The magnetic atoms are taken to be those of Co.", "The easy axis is c. Spins at right angles to it, along a, cost 0.058 meV per magnetic atom more, so K = 0.097 MJ/m³, to within about 0.009 from the k-points and how they are summed.", "In meV per magnetic atom, the energy along a less that along c is made of +0.0394 from spin–orbit coupling in second variation with smearing, +0.0038 from removing the smearing and +0.0148 from the dipolar fields between the atoms (without a sample's shape). Half the change in each element's spin–orbit energy is Zr −0.0113, Co +0.0397, Zn +0.0102. That splits what two elements cause together equally between them, and would add up to the first part if second order were exact.", "Orbital moments are means over a site's atoms, projected on orthogonalised (Löwdin) atomic orbitals, in second variation, and positive where parallel to the atom's spin.", "The dipolar part is summed over the spin density of the run without spin–orbit coupling. It leaves out each atom's field on itself, taking an atom to be all the points that lie nearest to it. With touching spheres as the atoms, it would be +0.017 meV per magnetic atom, in place of +0.015.", "In its projected form, r²SCAN sees the spin density only along the direction that is being tested, so a tilt of the spins away from that direction has no exchange field.", "The finest k-mesh has 3,456 points. The directions' energies are summed on it by tetrahedra, which have no smearing but converge more slowly with the k-mesh. The density, the spin and orbital moments and the elements' shares have a Gaussian smearing of 0.1 eV. The PAW data and the cutoff, of 561 eV, are the defaults of the DFT code."]}, "run_times": {"this_property": ["r²SCAN single point (6 atoms, 432 k-points, spin-polarised): 14 s on 4 vCPUs (Intel Xeon).", "NumPy and SciPy, dipolar sum over the spin density: 4 s on 4 vCPUs (Intel Xeon).", "r²SCAN single point with force-theorem magnetic anisotropy, continued from the converged state (6 atoms, 432 k-points, 3,456-point k-mesh for the non-self-consistent bands, spin-polarised): 1.9 min on 4 vCPUs (Intel Xeon).", "Together these used 8.7 vCPU-minutes."]}}